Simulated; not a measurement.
{"material": "amorphous B₀.₉Al₀.₁O₁.₅ on GaN", "family": "amorphous insulators on GaN and silicon carbide", "design": {"channel": "GaN", "host": "B", "guest": "Al", "share": 0.1, "nitrogen": 0}, "what": "one periodic stack of amorphous B₀.₉Al₀.₁O₁.₅ and GaN(0001), with two interfaces", "formula": "Al5Ga120B49H18N120O90", "method": "Quenched from the melt with the learned potential PET-MAD, and partly relaxed in r²SCAN with the channel's inner planes held. The barriers use this stack's line-up, HSE06 edges for the channel, and dielectric-dependent PBE0 edges for the vibrating glass. The channel is two mirrored halves, whose backs are capped with hydrogen and face each other across a gap.", "check_against_measurements": {"summary": "Barriers for holes were compared with 18 photoemission values from three groups, mostly of simple oxides on GaN. A change of insulator within one group's values was 0.63 eV off, against 1.03 eV for predicting no change, but among the metal oxides alone it was hardly better than predicting no change. Barriers for electrons failed the same check (1.6 eV off, no better than no change), and oxynitrides, the interface's own dipole and the other properties are unchecked.", "properties": {"barrier for holes": {"bar": "missed, with an error in a change of 0.63 eV, where 0.5 was allowed and predicting no change gives 1.03", "least_change_taken_as_resolved": "0.65 eV"}}, "failed": {"barrier for electrons": "an error in a change of 1.63 eV, against a bar of 0.50 and 1.60 for predicting no change"}}, "known_limit": "Against 12 measured cases on GaN and SiC, ten of this method's conduction edges were within about 0.8 eV, as often high as low. MgO's was about 3 eV too low, and that of an oxide of Al and Ti 1.5 eV too high. So a change in the barrier for electrons between insulators was no better than predicting none.", "caveats": ["By our own rule, a cell is partly crystallised if its cations' strongest Bragg peak is over half a perfect crystal's. Glassy ones have 0.15 to 0.4 of it, and some lie between.", "The hybrid's gaps of these glasses can miss those of real films by about 2 eV either way. Silica's is 9.9 eV against a measured 8.9 (Afanas'ev and Stesmans, 2000), and MgO's barriers on GaN are 2.3 eV for holes and 0.1 for electrons, against a measured 1.2 and 2.8 (Supardan and colleagues, 2019)."], "quench_ps": 14.1, "partly_crystallised": false, "strongest_bragg_peak_of_the_cations": 0.18, "barriers_ev": {"electrons": 4.845, "holes": 2.033}, "r2scan_gap_at_one_k_point_ev": 1.772, "largest_force_left_ev_angstrom": 0.634, "structure_from_learned_potential": {"lattice_angstrom": [[9.567, 5.524, 0.0], [-9.567, 5.524, 0.0], [0.0, 0.0, 48.401]], "sites_fractional": [["Ga", 0.9925, 0.5019, 0.58], ["Ga", 0.1658, 0.8413, 0.5809], ["Ga", 0.9949, 0.0015, 0.578], ["Ga", 0.1705, 0.3316, 0.5789], ["Ga", 0.3307, 0.6664, 0.5813], ["Ga", 0.3271, 0.1638, 0.578], ["Ga", 0.5006, 0.4992, 0.5803], ["Ga", 0.6629, 0.8306, 0.5784], ["Ga", 0.4991, 0.001, 0.5795], ["Ga", 0.6654, 0.3284, 0.5788], ["Ga", 0.8282, 0.6639, 0.5774], ["Ga", 0.8363, 0.166, 0.5779], ["N", 0.1621, 0.6694, 0.5688], ["N", 0.3332, 0.0006, 0.5661], ["N", 0.1639, 0.1643, 0.5645], ["N", 0.3349, 0.5028, 0.5669], ["N", 0.4955, 0.8332, 0.5669], ["N", 0.4977, 0.3288, 0.5668], ["N", 0.6627, 0.6639, 0.5654], ["N", 0.8277, 0.998, 0.5649], ["N", 0.6682, 0.1637, 0.5657], ["N", 0.8273, 0.4949, 0.565], ["N", 0.9978, 0.8346, 0.5665], ["N", 0.0038, 0.3386, 0.5676], ["Ga", 0.1664, 0.6673, 0.5271], ["Ga", 0.3334, 0.9999, 0.5259], ["Ga", 0.1664, 0.1664, 0.5251], ["Ga", 0.3342, 0.5011, 0.5265], ["Ga", 0.4993, 0.8334, 0.5264], ["Ga", 0.4999, 0.333, 0.5262], ["Ga", 0.6658, 0.666, 0.5256], ["Ga", 0.8324, 0.9995, 0.5253], ["Ga", 0.6667, 0.1659, 0.5257], ["Ga", 0.8326, 0.4989, 0.5253], ["Ga", 0.0004, 0.8339, 0.5261], ["Ga", 0.001, 0.3346, 0.5263], ["N", 0.0, 0.5, 0.5128], ["N", 0.1667, 0.8333, 0.5128], ["N", 0.0, 0.0, 0.5128], ["N", 0.1667, 0.3333, 0.5128], ["N", 0.3333, 0.6667, 0.5128], ["N", 0.3333, 0.1667, 0.5128], ["N", 0.5, 0.5, 0.5128], ["N", 0.6667, 0.8333, 0.5128], ["N", 0.5, 0.0, 0.5128], ["N", 0.6667, 0.3333, 0.5128], ["N", 0.8333, 0.6667, 0.5128], ["N", 0.8333, 0.1667, 0.5128], ["Ga", 0.0, 0.5, 0.4724], ["Ga", 0.1667, 0.8333, 0.4724], ["Ga", 0.0, 0.0, 0.4724], ["Ga", 0.1667, 0.3333, 0.4724], ["Ga", 0.3333, 0.6667, 0.4724], ["Ga", 0.3333, 0.1667, 0.4724], ["Ga", 0.5, 0.5, 0.4724], ["Ga", 0.6667, 0.8333, 0.4724], ["Ga", 0.5, 0.0, 0.4724], ["Ga", 0.6667, 0.3333, 0.4724], ["Ga", 0.8333, 0.6667, 0.4724], ["Ga", 0.8333, 0.1667, 0.4724], ["N", 0.1667, 0.6667, 0.4591], ["N", 0.3333, 1.0, 0.4591], ["N", 0.1667, 0.1667, 0.4591], ["N", 0.3333, 0.5, 0.4591], ["N", 0.5, 0.8333, 0.4591], ["N", 0.5, 0.3333, 0.4591], ["N", 0.6667, 0.6667, 0.4591], ["N", 0.8333, 1.0, 0.4591], ["N", 0.6667, 0.1667, 0.4591], ["N", 0.8333, 0.5, 0.4591], ["N", 0.0, 0.8333, 0.4591], ["N", 1.0, 0.3333, 0.4591], ["Ga", 0.1667, 0.6667, 0.4187], ["Ga", 0.3333, 1.0, 0.4187], ["Ga", 0.1667, 0.1667, 0.4187], ["Ga", 0.3333, 0.5, 0.4187], ["Ga", 0.5, 0.8333, 0.4187], ["Ga", 0.5, 0.3333, 0.4187], ["Ga", 0.6667, 0.6667, 0.4187], ["Ga", 0.8333, 1.0, 0.4187], ["Ga", 0.6667, 0.1667, 0.4187], ["Ga", 0.8333, 0.5, 0.4187], ["Ga", 0.0, 0.8333, 0.4187], ["Ga", 1.0, 0.3333, 0.4187], ["N", 0.0, 0.5, 0.4055], ["N", 0.1667, 0.8333, 0.4055], ["N", 0.0, 0.0, 0.4055], ["N", 0.1667, 0.3333, 0.4055], ["N", 0.3333, 0.6667, 0.4055], ["N", 0.3333, 0.1667, 0.4055], ["N", 0.5, 0.5, 0.4055], ["N", 0.6667, 0.8333, 0.4055], ["N", 0.5, 0.0, 0.4055], ["N", 0.6667, 0.3333, 0.4055], ["N", 0.8333, 0.6667, 0.4055], ["N", 0.8333, 0.1667, 0.4055], ["Ga", 0.0, 0.5, 0.3651], ["Ga", 0.1667, 0.8333, 0.3651], ["Ga", 0.0, 0.0, 0.3651], ["Ga", 0.1667, 0.3333, 0.3651], ["Ga", 0.3333, 0.6667, 0.3651], ["Ga", 0.3333, 0.1667, 0.3651], ["Ga", 0.5, 0.5, 0.3651], ["Ga", 0.6667, 0.8333, 0.3651], ["Ga", 0.5, 0.0, 0.3651], ["Ga", 0.6667, 0.3333, 0.3651], ["Ga", 0.8333, 0.6667, 0.3651], ["Ga", 0.8333, 0.1667, 0.3651], ["N", 0.1667, 0.6667, 0.3518], ["N", 0.3333, 1.0, 0.3518], ["N", 0.1667, 0.1667, 0.3518], ["N", 0.3333, 0.5, 0.3518], ["N", 0.5, 0.8333, 0.3518], ["N", 0.5, 0.3333, 0.3518], ["N", 0.6667, 0.6667, 0.3518], ["N", 0.8333, 1.0, 0.3518], ["N", 0.6667, 0.1667, 0.3518], ["N", 0.8333, 0.5, 0.3518], ["N", 0.0, 0.8333, 0.3518], ["N", 1.0, 0.3333, 0.3518], ["H", 0.3333, 1.0, 0.3308], ["H", 0.1667, 0.1667, 0.3308], ["H", 0.3333, 0.5, 0.3308], ["H", 0.5, 0.8333, 0.3308], ["H", 0.6667, 0.6667, 0.3308], ["H", 0.6667, 0.1667, 0.3308], ["H", 0.8333, 0.5, 0.3308], ["H", 0.0, 0.8333, 0.3308], ["H", 1.0, 0.3333, 0.3308], ["Ga", 0.9994, 0.5014, 0.9998], ["Ga", 0.1688, 0.8369, 0.9997], ["Ga", 0.9978, 0.0026, 0.0024], ["Ga", 0.1622, 0.33, 0.0036], ["Ga", 0.3356, 0.6598, 0.0027], ["Ga", 0.3348, 0.1657, 0.9998], ["Ga", 0.4955, 0.506, 0.9977], ["Ga", 0.6727, 0.8333, 0.9997], ["Ga", 0.5018, 0.0021, 0.0009], ["Ga", 0.6693, 0.3392, 1.0], ["Ga", 0.8252, 0.66, 0.999], ["Ga", 0.8262, 0.1671, 0.0023], ["N", 0.1716, 0.6706, 0.0123], ["N", 0.3356, 0.0015, 0.0136], ["N", 0.168, 0.1622, 0.0138], ["N", 0.3278, 0.4946, 0.0155], ["N", 0.5025, 0.8314, 0.0118], ["N", 0.498, 0.3375, 0.0113], ["N", 0.6626, 0.6656, 0.0132], ["N", 0.8336, 0.004, 0.0149], ["N", 0.6641, 0.1702, 0.0142], ["N", 0.837, 0.5027, 0.0145], ["N", 0.9953, 0.8318, 0.0115], ["N", 0.9944, 0.3312, 0.0136], ["Ga", 0.1669, 0.6671, 0.0535], ["Ga", 0.3337, 0.0004, 0.0538], ["Ga", 0.1674, 0.1657, 0.0543], ["Ga", 0.3338, 0.4996, 0.0549], ["Ga", 0.5011, 0.8334, 0.0535], ["Ga", 0.5001, 0.3346, 0.0527], ["Ga", 0.6661, 0.666, 0.0533], ["Ga", 0.8332, 0.0004, 0.0546], ["Ga", 0.6665, 0.1679, 0.0542], ["Ga", 0.8339, 0.5004, 0.0539], ["Ga", 0.9986, 0.8319, 0.0531], ["Ga", 0.9987, 0.3334, 0.0541], ["N", 0.0, 0.5, 0.0669], ["N", 0.1667, 0.8333, 0.0669], ["N", 0.0, 0.0, 0.0669], ["N", 0.1667, 0.3333, 0.0669], ["N", 0.3333, 0.6667, 0.0669], ["N", 0.3333, 0.1667, 0.0669], ["N", 0.5, 0.5, 0.0669], ["N", 0.6667, 0.8333, 0.0669], ["N", 0.5, 0.0, 0.0669], ["N", 0.6667, 0.3333, 0.0669], ["N", 0.8333, 0.6667, 0.0669], ["N", 0.8333, 0.1667, 0.0669], ["Ga", 0.0, 0.5, 0.1073], ["Ga", 0.1667, 0.8333, 0.1073], ["Ga", 0.0, 0.0, 0.1073], ["Ga", 0.1667, 0.3333, 0.1073], ["Ga", 0.3333, 0.6667, 0.1073], ["Ga", 0.3333, 0.1667, 0.1073], ["Ga", 0.5, 0.5, 0.1073], ["Ga", 0.6667, 0.8333, 0.1073], ["Ga", 0.5, 0.0, 0.1073], ["Ga", 0.6667, 0.3333, 0.1073], ["Ga", 0.8333, 0.6667, 0.1073], ["Ga", 0.8333, 0.1667, 0.1073], ["N", 0.1667, 0.6667, 0.1205], ["N", 0.3333, 1.0, 0.1205], ["N", 0.1667, 0.1667, 0.1205], ["N", 0.3333, 0.5, 0.1205], ["N", 0.5, 0.8333, 0.1205], ["N", 0.5, 0.3333, 0.1205], ["N", 0.6667, 0.6667, 0.1205], ["N", 0.8333, 1.0, 0.1205], ["N", 0.6667, 0.1667, 0.1205], ["N", 0.8333, 0.5, 0.1205], ["N", 0.0, 0.8333, 0.1205], ["N", 1.0, 0.3333, 0.1205], ["Ga", 0.1667, 0.6667, 0.161], ["Ga", 0.3333, 1.0, 0.161], ["Ga", 0.1667, 0.1667, 0.161], ["Ga", 0.3333, 0.5, 0.161], ["Ga", 0.5, 0.8333, 0.161], ["Ga", 0.5, 0.3333, 0.161], ["Ga", 0.6667, 0.6667, 0.161], ["Ga", 0.8333, 1.0, 0.161], ["Ga", 0.6667, 0.1667, 0.161], ["Ga", 0.8333, 0.5, 0.161], ["Ga", 0.0, 0.8333, 0.161], ["Ga", 1.0, 0.3333, 0.161], ["N", 0.0, 0.5, 0.1742], ["N", 0.1667, 0.8333, 0.1742], ["N", 0.0, 0.0, 0.1742], ["N", 0.1667, 0.3333, 0.1742], ["N", 0.3333, 0.6667, 0.1742], ["N", 0.3333, 0.1667, 0.1742], ["N", 0.5, 0.5, 0.1742], ["N", 0.6667, 0.8333, 0.1742], ["N", 0.5, 0.0, 0.1742], ["N", 0.6667, 0.3333, 0.1742], ["N", 0.8333, 0.6667, 0.1742], ["N", 0.8333, 0.1667, 0.1742], ["Ga", 0.0, 0.5, 0.2146], ["Ga", 0.1667, 0.8333, 0.2146], ["Ga", 0.0, 0.0, 0.2146], ["Ga", 0.1667, 0.3333, 0.2146], ["Ga", 0.3333, 0.6667, 0.2146], ["Ga", 0.3333, 0.1667, 0.2146], ["Ga", 0.5, 0.5, 0.2146], ["Ga", 0.6667, 0.8333, 0.2146], ["Ga", 0.5, 0.0, 0.2146], ["Ga", 0.6667, 0.3333, 0.2146], ["Ga", 0.8333, 0.6667, 0.2146], ["Ga", 0.8333, 0.1667, 0.2146], ["N", 0.1667, 0.6667, 0.2279], ["N", 0.3333, 1.0, 0.2279], ["N", 0.1667, 0.1667, 0.2279], ["N", 0.3333, 0.5, 0.2279], ["N", 0.5, 0.8333, 0.2279], ["N", 0.5, 0.3333, 0.2279], ["N", 0.6667, 0.6667, 0.2279], ["N", 0.8333, 1.0, 0.2279], ["N", 0.6667, 0.1667, 0.2279], ["N", 0.8333, 0.5, 0.2279], ["N", 0.0, 0.8333, 0.2279], ["N", 1.0, 0.3333, 0.2279], ["H", 0.3333, 1.0, 0.2489], ["H", 0.1667, 0.1667, 0.2489], ["H", 0.3333, 0.5, 0.2489], ["H", 0.5, 0.8333, 0.2489], ["H", 0.6667, 0.6667, 0.2489], ["H", 0.6667, 0.1667, 0.2489], ["H", 0.8333, 0.5, 0.2489], ["H", 0.0, 0.8333, 0.2489], ["H", 1.0, 0.3333, 0.2489], ["O", 0.1655, 0.8574, 0.7514], ["O", 0.2356, 0.4262, 0.745], ["O", 0.6722, 0.1691, 0.6545], ["O", 0.1652, 0.9957, 0.9234], ["O", 0.2745, 0.9892, 0.7085], ["B", 0.4022, 0.2455, 0.9406], ["O", 0.8807, 0.0511, 0.6552], ["O", 0.3201, 0.4657, 0.923], ["O", 0.7543, 0.05, 0.8295], ["O", 0.9852, 0.0415, 0.614], ["O", 0.5867, 0.8637, 0.6552], ["B", 0.8909, 0.9523, 0.6707], ["B", 0.278, 0.9593, 0.7356], ["O", 0.7609, 0.8737, 0.965], ["O", 0.1297, 0.5693, 0.7439], ["B", 0.2859, 0.6609, 0.6432], ["O", 0.314, 0.8796, 0.7959], ["B", 0.5201, 0.154, 0.7404], ["B", 0.878, 0.9151, 0.7231], ["B", 0.9606, 0.3794, 0.7936], ["O", 0.6609, 0.3291, 0.8928], ["O", 0.946, 0.7082, 0.8487], ["O", 0.4132, 0.5084, 0.8346], ["O", 0.8868, 0.8349, 0.6593], ["O", 0.8782, 0.2114, 0.7384], ["B", 0.0467, 0.4331, 0.8904], ["B", 0.0887, 0.2157, 0.949], ["B", 0.1441, 0.465, 0.7552], ["B", 0.7486, 0.1759, 0.7282], ["B", 0.2178, 0.9889, 0.9477], ["O", 0.8933, 0.6254, 0.7663], ["O", 0.5123, 0.4256, 0.6643], ["B", 0.4748, 0.8635, 0.6665], ["B", 0.8117, 0.6747, 0.855], ["O", 0.0924, 0.7188, 0.7945], ["O", 0.1836, 0.8904, 0.6181], ["O", 0.7801, 0.7519, 0.8729], ["O", 0.1065, 0.2383, 0.9218], ["O", 0.3577, 0.3054, 0.7014], ["O", 0.7932, 0.1563, 0.8927], ["B", 0.2554, 0.2494, 0.6298], ["B", 0.3842, 0.3319, 0.6741], ["O", 0.3515, 0.6916, 0.6184], ["O", 0.5357, 0.0109, 0.8147], ["O", 0.2122, 0.3202, 0.6148], ["O", 0.7393, 0.9176, 0.8927], ["O", 0.2766, 0.0248, 0.6599], ["O", 0.0001, 0.6227, 0.7133], ["B", 0.8385, 0.0101, 0.96], ["O", 0.0762, 0.8463, 0.6829], ["B", 0.9072, 0.5999, 0.6285], ["O", 0.1528, 0.4006, 0.8859], ["B", 0.0796, 0.477, 0.6701], ["B", 0.398, 0.2785, 0.7258], ["B", 0.0675, 0.9145, 0.9035], ["O", 0.1692, 0.3633, 0.8254], ["O", 0.5268, 0.0165, 0.9639], ["B", 0.7789, 0.4882, 0.9532], ["O", 0.4764, 0.3712, 0.8792], ["O", 0.5034, 0.0388, 0.6175], ["Al", 0.2209, 0.7219, 0.8188], ["O", 0.8763, 0.2542, 0.8053], ["B", 0.9643, 0.6043, 0.7856], ["B", 0.2073, 0.2916, 0.746], ["B", 0.4199, 0.0099, 0.8065], ["O", 0.3395, 0.7608, 0.6641], ["O", 0.8348, 0.6444, 0.6141], ["B", 0.6542, 0.093, 0.8306], ["B", 0.3887, 0.4696, 0.9465], ["B", 0.6036, 0.7728, 0.6383], ["O", 0.8845, 0.8003, 0.7267], ["O", 0.2764, 0.6056, 0.8197], ["O", 0.4022, 0.0339, 0.7492], ["O", 0.9545, 0.6547, 0.6542], ["O", 0.9855, 0.0778, 0.9603], ["B", 0.9885, 0.5025, 0.9377], ["B", 0.9359, 0.1285, 0.7424], ["B", 0.7277, 0.028, 0.9021], ["B", 0.1804, 0.8635, 0.7837], ["O", 0.8537, 0.9858, 0.744], ["O", 0.3187, 0.1279, 0.9592], ["Al", 0.8497, 0.3181, 0.6366], ["O", 0.9548, 0.9332, 0.902], ["O", 0.5137, 0.4614, 0.6163], ["B", 0.1317, 0.2298, 0.8191], ["B", 0.8284, 0.8697, 0.8883], ["O", 0.1762, 0.8747, 0.963], ["B", 0.6344, 0.0972, 0.6801], ["O", 0.4301, 0.3704, 0.9522], ["O", 0.7803, 0.0997, 0.9621], ["O", 0.7666, 0.5961, 0.9642], ["O", 0.0967, 0.8346, 0.8871], ["B", 0.0837, 0.5692, 0.7169], ["B", 0.6359, 0.0359, 0.949], ["B", 0.5319, 0.514, 0.642], ["B", 0.9109, 0.0851, 0.6283], ["O", 0.5118, 0.2599, 0.7281], ["B", 0.2452, 0.0101, 0.6322], ["O", 0.8684, 0.1808, 0.6174], ["O", 0.6861, 0.2847, 0.6166], ["O", 0.1851, 0.7755, 0.8493], ["O", 0.2327, 0.1956, 0.8133], ["B", 0.5345, 0.3131, 0.8952], ["O", 0.1535, 0.9675, 0.7935], ["O", 0.6779, 0.8244, 0.6151], ["O", 0.4405, 0.5738, 0.9664], ["O", 0.9292, 0.4817, 0.7984], ["O", 0.9934, 0.1284, 0.8194], ["O", 0.9465, 0.4141, 0.8728], ["O", 0.4471, 0.2244, 0.9171], ["O", 0.0619, 0.4851, 0.9172], ["B", 0.0742, 0.7723, 0.8614], ["Al", 0.7695, 0.2828, 0.8753], ["B", 0.6046, 0.1537, 0.6288], ["O", 0.3882, 0.1135, 0.8092], ["O", 0.2841, 0.1428, 0.6181], ["O", 0.0764, 0.1788, 0.7457], ["O", 0.9368, 0.4944, 0.6184], ["O", 0.508, 0.9793, 0.6829], ["O", 0.3179, 0.2657, 0.7482], ["O", 0.5596, 0.6437, 0.6494], ["Al", 0.5302, 0.4813, 0.8515], ["O", 0.6475, 0.1664, 0.7455], ["B", 0.2535, 0.0905, 0.8049], ["O", 0.7032, 0.5631, 0.8431], ["B", 0.289, 0.4934, 0.8269], ["O", 0.2684, 0.2654, 0.6576], ["B", 0.1962, 0.3726, 0.9103], ["B", 0.9682, 0.7769, 0.6647], ["O", 0.6671, 0.1962, 0.8464], ["O", 0.8982, 0.9804, 0.6979], ["B", 0.2087, 0.9501, 0.6832], ["O", 0.629, 0.9904, 0.9235], ["O", 0.8742, 0.5152, 0.9325], ["O", 0.1686, 0.5363, 0.6478], ["O", 0.7046, 0.3538, 0.9632], ["Al", 0.9757, 0.723, 0.7374], ["O", 0.1684, 0.316, 0.9667], ["O", 0.0381, 0.5078, 0.9638], ["O", 0.1294, 0.5182, 0.6964], ["O", 0.0698, 0.3946, 0.7778], ["O", 0.7279, 0.159, 0.7003], ["B", 0.8783, 0.1447, 0.8181], ["O", 0.9488, 0.3713, 0.6658]]}, "structure_after_r2scan": {"lattice_angstrom": [[9.567, 5.524, 0.0], [-9.567, 5.524, 0.0], [0.0, 0.0, 48.401]], "sites_fractional": [["Ga", 0.9953, 0.503, 0.5802], ["Ga", 0.1684, 0.8428, 0.5811], ["Ga", 0.9974, 0.0029, 0.5785], ["Ga", 0.1737, 0.3328, 0.5795], ["Ga", 0.3335, 0.6693, 0.5814], ["Ga", 0.3296, 0.165, 0.5783], ["Ga", 0.5034, 0.5012, 0.5803], ["Ga", 0.6656, 0.8322, 0.5781], ["Ga", 0.5021, 0.003, 0.5802], ["Ga", 0.6682, 0.3305, 0.5791], ["Ga", 0.8318, 0.666, 0.5775], ["Ga", 0.8388, 0.1668, 0.5786], ["N", 0.1642, 0.6707, 0.5687], ["N", 0.3364, 0.0023, 0.5663], ["N", 0.1666, 0.1656, 0.5647], ["N", 0.3373, 0.5048, 0.5671], ["N", 0.4985, 0.8357, 0.5667], ["N", 0.5, 0.33, 0.567], ["N", 0.666, 0.6655, 0.5654], ["N", 0.831, 0.0001, 0.565], ["N", 0.6711, 0.1655, 0.566], ["N", 0.8299, 0.496, 0.5651], ["N", 0.0009, 0.837, 0.5665], ["N", 0.0063, 0.3394, 0.5679], ["Ga", 0.1665, 0.6676, 0.5272], ["Ga", 0.3339, 0.0002, 0.5261], ["Ga", 0.1666, 0.1665, 0.5254], ["Ga", 0.3344, 0.5013, 0.5267], ["Ga", 0.4996, 0.8339, 0.5265], ["Ga", 0.5002, 0.333, 0.5264], ["Ga", 0.6662, 0.6662, 0.5257], ["Ga", 0.8329, 1.0, 0.5255], ["Ga", 0.667, 0.166, 0.526], ["Ga", 0.8327, 0.499, 0.5255], ["Ga", 0.0008, 0.8344, 0.5262], ["Ga", 0.0013, 0.3347, 0.5266], ["N", 0.0, 0.5, 0.5128], ["N", 0.1667, 0.8333, 0.5128], ["N", 0.0, 0.0, 0.5128], ["N", 0.1667, 0.3333, 0.5128], ["N", 0.3333, 0.6667, 0.5128], ["N", 0.3333, 0.1667, 0.5128], ["N", 0.5, 0.5, 0.5128], ["N", 0.6667, 0.8333, 0.5128], ["N", 0.5, 0.0, 0.5128], ["N", 0.6667, 0.3333, 0.5128], ["N", 0.8333, 0.6667, 0.5128], ["N", 0.8333, 0.1667, 0.5128], ["Ga", 0.0, 0.5, 0.4724], ["Ga", 0.1667, 0.8333, 0.4724], ["Ga", 0.0, 0.0, 0.4724], ["Ga", 0.1667, 0.3333, 0.4724], ["Ga", 0.3333, 0.6667, 0.4724], ["Ga", 0.3333, 0.1667, 0.4724], ["Ga", 0.5, 0.5, 0.4724], ["Ga", 0.6667, 0.8333, 0.4724], ["Ga", 0.5, 0.0, 0.4724], ["Ga", 0.6667, 0.3333, 0.4724], ["Ga", 0.8333, 0.6667, 0.4724], ["Ga", 0.8333, 0.1667, 0.4724], ["N", 0.1667, 0.6667, 0.4591], ["N", 0.3333, 1.0, 0.4591], ["N", 0.1667, 0.1667, 0.4591], ["N", 0.3333, 0.5, 0.4591], ["N", 0.5, 0.8333, 0.4591], ["N", 0.5, 0.3333, 0.4591], ["N", 0.6667, 0.6667, 0.4591], ["N", 0.8333, 1.0, 0.4591], ["N", 0.6667, 0.1667, 0.4591], ["N", 0.8333, 0.5, 0.4591], ["N", 0.0, 0.8333, 0.4591], ["N", 1.0, 0.3333, 0.4591], ["Ga", 0.1667, 0.6667, 0.4187], ["Ga", 0.3333, 1.0, 0.4187], ["Ga", 0.1667, 0.1667, 0.4187], ["Ga", 0.3333, 0.5, 0.4187], ["Ga", 0.5, 0.8333, 0.4187], ["Ga", 0.5, 0.3333, 0.4187], ["Ga", 0.6667, 0.6667, 0.4187], ["Ga", 0.8333, 1.0, 0.4187], ["Ga", 0.6667, 0.1667, 0.4187], ["Ga", 0.8333, 0.5, 0.4187], ["Ga", 0.0, 0.8333, 0.4187], ["Ga", 1.0, 0.3333, 0.4187], ["N", 0.0, 0.5, 0.4055], ["N", 0.1667, 0.8333, 0.4055], ["N", 0.0, 0.0, 0.4055], ["N", 0.1667, 0.3333, 0.4055], ["N", 0.3333, 0.6667, 0.4055], ["N", 0.3333, 0.1667, 0.4055], ["N", 0.5, 0.5, 0.4055], ["N", 0.6667, 0.8333, 0.4055], ["N", 0.5, 0.0, 0.4055], ["N", 0.6667, 0.3333, 0.4055], ["N", 0.8333, 0.6667, 0.4055], ["N", 0.8333, 0.1667, 0.4055], ["Ga", 0.0, 0.5, 0.3651], ["Ga", 0.1667, 0.8333, 0.3651], ["Ga", 0.0, 0.0, 0.3651], ["Ga", 0.1667, 0.3333, 0.3651], ["Ga", 0.3333, 0.6667, 0.3651], ["Ga", 0.3333, 0.1667, 0.3651], ["Ga", 0.5, 0.5, 0.3651], ["Ga", 0.6667, 0.8333, 0.3651], ["Ga", 0.5, 0.0, 0.3651], ["Ga", 0.6667, 0.3333, 0.3651], ["Ga", 0.8333, 0.6667, 0.3651], ["Ga", 0.8333, 0.1667, 0.3651], ["N", 0.1667, 0.6667, 0.3518], ["N", 0.3333, 1.0, 0.3518], ["N", 0.1667, 0.1667, 0.3518], ["N", 0.3333, 0.5, 0.3518], ["N", 0.5, 0.8333, 0.3518], ["N", 0.5, 0.3333, 0.3518], ["N", 0.6667, 0.6667, 0.3518], ["N", 0.8333, 1.0, 0.3518], ["N", 0.6667, 0.1667, 0.3518], ["N", 0.8333, 0.5, 0.3518], ["N", 0.0, 0.8333, 0.3518], ["N", 1.0, 0.3333, 0.3518], ["H", 0.3333, 1.0, 0.3308], ["H", 0.1667, 0.1667, 0.3308], ["H", 0.3333, 0.5, 0.3308], ["H", 0.5, 0.8333, 0.3308], ["H", 0.6667, 0.6667, 0.3308], ["H", 0.6667, 0.1667, 0.3308], ["H", 0.8333, 0.5, 0.3308], ["H", 0.0, 0.8333, 0.3308], ["H", 1.0, 0.3333, 0.3308], ["Ga", 0.9992, 0.5018, 0.9993], ["Ga", 0.1682, 0.8414, 0.9989], ["Ga", 0.9954, 0.0001, 0.0007], ["Ga", 0.1603, 0.3275, 0.0031], ["Ga", 0.334, 0.6563, 0.9973], ["Ga", 0.3336, 0.1643, 0.0017], ["Ga", 0.4927, 0.4929, 0.9992], ["Ga", 0.6685, 0.8305, 0.9998], ["Ga", 0.5004, 0.999, 0.0009], ["Ga", 0.6696, 0.3355, 0.0005], ["Ga", 0.8228, 0.6578, 0.9989], ["Ga", 0.8247, 0.1618, 0.0012], ["N", 0.1725, 0.6723, 0.0109], ["N", 0.3362, 0.0009, 0.0142], ["N", 0.1645, 0.1596, 0.0138], ["N", 0.3287, 0.4924, 0.0144], ["N", 0.499, 0.828, 0.0117], ["N", 0.4995, 0.3322, 0.0131], ["N", 0.658, 0.6608, 0.0128], ["N", 0.8322, 0.0007, 0.0147], ["N", 0.6651, 0.1672, 0.0141], ["N", 0.8359, 0.5013, 0.0145], ["N", 0.9923, 0.8296, 0.0113], ["N", 0.9925, 0.3297, 0.0131], ["Ga", 0.1683, 0.6679, 0.0523], ["Ga", 0.3339, 0.9999, 0.054], ["Ga", 0.1663, 0.1653, 0.0541], ["Ga", 0.3338, 0.5001, 0.054], ["Ga", 0.4996, 0.8319, 0.0527], ["Ga", 0.5005, 0.334, 0.0536], ["Ga", 0.6654, 0.6657, 0.0533], ["Ga", 0.8331, 0.0003, 0.0544], ["Ga", 0.6666, 0.1672, 0.054], ["Ga", 0.8342, 0.5004, 0.0538], ["Ga", 0.9984, 0.8321, 0.0528], ["Ga", 0.9981, 0.3331, 0.0536], ["N", 0.0, 0.5, 0.0669], ["N", 0.1667, 0.8333, 0.0669], ["N", 0.0, 0.0, 0.0669], ["N", 0.1667, 0.3333, 0.0669], ["N", 0.3333, 0.6667, 0.0669], ["N", 0.3333, 0.1667, 0.0669], ["N", 0.5, 0.5, 0.0669], ["N", 0.6667, 0.8333, 0.0669], ["N", 0.5, 0.0, 0.0669], ["N", 0.6667, 0.3333, 0.0669], ["N", 0.8333, 0.6667, 0.0669], ["N", 0.8333, 0.1667, 0.0669], ["Ga", 0.0, 0.5, 0.1073], ["Ga", 0.1667, 0.8333, 0.1073], ["Ga", 0.0, 0.0, 0.1073], ["Ga", 0.1667, 0.3333, 0.1073], ["Ga", 0.3333, 0.6667, 0.1073], ["Ga", 0.3333, 0.1667, 0.1073], ["Ga", 0.5, 0.5, 0.1073], ["Ga", 0.6667, 0.8333, 0.1073], ["Ga", 0.5, 0.0, 0.1073], ["Ga", 0.6667, 0.3333, 0.1073], ["Ga", 0.8333, 0.6667, 0.1073], ["Ga", 0.8333, 0.1667, 0.1073], ["N", 0.1667, 0.6667, 0.1205], ["N", 0.3333, 1.0, 0.1205], ["N", 0.1667, 0.1667, 0.1205], ["N", 0.3333, 0.5, 0.1205], ["N", 0.5, 0.8333, 0.1205], ["N", 0.5, 0.3333, 0.1205], ["N", 0.6667, 0.6667, 0.1205], ["N", 0.8333, 1.0, 0.1205], ["N", 0.6667, 0.1667, 0.1205], ["N", 0.8333, 0.5, 0.1205], ["N", 0.0, 0.8333, 0.1205], ["N", 1.0, 0.3333, 0.1205], ["Ga", 0.1667, 0.6667, 0.161], ["Ga", 0.3333, 1.0, 0.161], ["Ga", 0.1667, 0.1667, 0.161], ["Ga", 0.3333, 0.5, 0.161], ["Ga", 0.5, 0.8333, 0.161], ["Ga", 0.5, 0.3333, 0.161], ["Ga", 0.6667, 0.6667, 0.161], ["Ga", 0.8333, 1.0, 0.161], ["Ga", 0.6667, 0.1667, 0.161], ["Ga", 0.8333, 0.5, 0.161], ["Ga", 0.0, 0.8333, 0.161], ["Ga", 1.0, 0.3333, 0.161], ["N", 0.0, 0.5, 0.1742], ["N", 0.1667, 0.8333, 0.1742], ["N", 0.0, 0.0, 0.1742], ["N", 0.1667, 0.3333, 0.1742], ["N", 0.3333, 0.6667, 0.1742], ["N", 0.3333, 0.1667, 0.1742], ["N", 0.5, 0.5, 0.1742], ["N", 0.6667, 0.8333, 0.1742], ["N", 0.5, 0.0, 0.1742], ["N", 0.6667, 0.3333, 0.1742], ["N", 0.8333, 0.6667, 0.1742], ["N", 0.8333, 0.1667, 0.1742], ["Ga", 0.0, 0.5, 0.2146], ["Ga", 0.1667, 0.8333, 0.2146], ["Ga", 0.0, 0.0, 0.2146], ["Ga", 0.1667, 0.3333, 0.2146], ["Ga", 0.3333, 0.6667, 0.2146], ["Ga", 0.3333, 0.1667, 0.2146], ["Ga", 0.5, 0.5, 0.2146], ["Ga", 0.6667, 0.8333, 0.2146], ["Ga", 0.5, 0.0, 0.2146], ["Ga", 0.6667, 0.3333, 0.2146], ["Ga", 0.8333, 0.6667, 0.2146], ["Ga", 0.8333, 0.1667, 0.2146], ["N", 0.1667, 0.6667, 0.2279], ["N", 0.3333, 1.0, 0.2279], ["N", 0.1667, 0.1667, 0.2279], ["N", 0.3333, 0.5, 0.2279], ["N", 0.5, 0.8333, 0.2279], ["N", 0.5, 0.3333, 0.2279], ["N", 0.6667, 0.6667, 0.2279], ["N", 0.8333, 1.0, 0.2279], ["N", 0.6667, 0.1667, 0.2279], ["N", 0.8333, 0.5, 0.2279], ["N", 0.0, 0.8333, 0.2279], ["N", 1.0, 0.3333, 0.2279], ["H", 0.3333, 1.0, 0.2489], ["H", 0.1667, 0.1667, 0.2489], ["H", 0.3333, 0.5, 0.2489], ["H", 0.5, 0.8333, 0.2489], ["H", 0.6667, 0.6667, 0.2489], ["H", 0.6667, 0.1667, 0.2489], ["H", 0.8333, 0.5, 0.2489], ["H", 0.0, 0.8333, 0.2489], ["H", 1.0, 0.3333, 0.2489], ["O", 0.1673, 0.8517, 0.7514], ["O", 0.2314, 0.3896, 0.7434], ["O", 0.6818, 0.1793, 0.6552], ["O", 0.2281, 0.0384, 0.9214], ["O", 0.2774, 0.9791, 0.7083], ["B", 0.4212, 0.3068, 0.9464], ["O", 0.884, 0.0492, 0.656], ["O", 0.2987, 0.4522, 0.9227], ["O", 0.7548, 0.0372, 0.8293], ["O", 0.9911, 0.0441, 0.6145], ["O", 0.5929, 0.8744, 0.6539], ["B", 0.8757, 0.9384, 0.6708], ["B", 0.2816, 0.949, 0.7355], ["O", 0.7489, 0.8629, 0.9648], ["O", 0.1367, 0.543, 0.7439], ["B", 0.2966, 0.6726, 0.6431], ["O", 0.3112, 0.8665, 0.7955], ["B", 0.5276, 0.1345, 0.7407], ["B", 0.8641, 0.8817, 0.7222], ["B", 0.9728, 0.3648, 0.7941], ["O", 0.6402, 0.2965, 0.8938], ["O", 0.9569, 0.737, 0.8545], ["O", 0.4203, 0.5145, 0.8332], ["O", 0.8802, 0.8276, 0.6585], ["O", 0.8796, 0.1753, 0.739], ["B", 0.0296, 0.4307, 0.8898], ["B", 0.0712, 0.2074, 0.9486], ["B", 0.1462, 0.4341, 0.7545], ["B", 0.7559, 0.1557, 0.7286], ["B", 0.2483, 0.0364, 0.9484], ["O", 0.9031, 0.5999, 0.7616], ["O", 0.5294, 0.4402, 0.6643], ["B", 0.4838, 0.8737, 0.6667], ["B", 0.8275, 0.7173, 0.8605], ["O", 0.0864, 0.7106, 0.794], ["O", 0.1897, 0.8947, 0.6182], ["O", 0.8053, 0.806, 0.8776], ["O", 0.0814, 0.2309, 0.9213], ["O", 0.3845, 0.3025, 0.7011], ["O", 0.7907, 0.1412, 0.8885], ["B", 0.2672, 0.2551, 0.6304], ["B", 0.4046, 0.3396, 0.6744], ["O", 0.3595, 0.7091, 0.6179], ["O", 0.5341, 0.9905, 0.8139], ["O", 0.2204, 0.3226, 0.6151], ["O", 0.7933, 0.9514, 0.9117], ["O", 0.2892, 0.0271, 0.6599], ["O", 0.0528, 0.6409, 0.7114], ["B", 0.8236, 0.9955, 0.9566], ["O", 0.0795, 0.8577, 0.6808], ["B", 0.914, 0.6021, 0.629], ["O", 0.1321, 0.3928, 0.8854], ["B", 0.0989, 0.4764, 0.6697], ["B", 0.4109, 0.2619, 0.7255], ["B", 0.1174, 0.9426, 0.9047], ["O", 0.1755, 0.3535, 0.8273], ["O", 0.5167, 0.0161, 0.9638], ["B", 0.7677, 0.4845, 0.9529], ["O", 0.4877, 0.3776, 0.8767], ["O", 0.5105, 0.0469, 0.6181], ["Al", 0.2139, 0.7097, 0.8182], ["O", 0.8912, 0.25, 0.8091], ["B", 0.9719, 0.589, 0.7828], ["B", 0.2057, 0.256, 0.7454], ["B", 0.4194, 0.9943, 0.8065], ["O", 0.3484, 0.7709, 0.6643], ["O", 0.8474, 0.651, 0.6139], ["B", 0.6524, 0.0771, 0.8296], ["B", 0.3512, 0.495, 0.9484], ["B", 0.6064, 0.78, 0.6376], ["O", 0.8884, 0.7759, 0.7222], ["O", 0.2662, 0.591, 0.8181], ["O", 0.4067, 0.0163, 0.7488], ["O", 0.9555, 0.6534, 0.655], ["O", 0.9732, 0.0705, 0.96], ["B", 0.975, 0.5028, 0.9365], ["B", 0.9352, 0.0915, 0.7439], ["B", 0.7374, 0.0362, 0.9055], ["B", 0.1793, 0.8557, 0.7834], ["O", 0.8538, 0.9486, 0.7454], ["O", 0.3396, 0.1756, 0.9612], ["Al", 0.8594, 0.3214, 0.6373], ["O", 0.9928, 0.9342, 0.9103], ["O", 0.5245, 0.4695, 0.6162], ["B", 0.1379, 0.2191, 0.8216], ["B", 0.8663, 0.8966, 0.8985], ["O", 0.1825, 0.9263, 0.9653], ["B", 0.6477, 0.1054, 0.6807], ["O", 0.4289, 0.4269, 0.9605], ["O", 0.7675, 0.0882, 0.9611], ["O", 0.7619, 0.5952, 0.9643], ["O", 0.1484, 0.8754, 0.8857], ["B", 0.1134, 0.5643, 0.7165], ["B", 0.6254, 0.0364, 0.9484], ["B", 0.5399, 0.5233, 0.6418], ["B", 0.9161, 0.0855, 0.6292], ["O", 0.5252, 0.2445, 0.7289], ["B", 0.2549, 0.0139, 0.6325], ["O", 0.8737, 0.1814, 0.618], ["O", 0.6947, 0.2908, 0.6167], ["O", 0.1823, 0.7645, 0.8487], ["O", 0.2385, 0.186, 0.8149], ["B", 0.541, 0.3291, 0.896], ["O", 0.156, 0.961, 0.7937], ["O", 0.6845, 0.8297, 0.6147], ["O", 0.3687, 0.6071, 0.9627], ["O", 0.9453, 0.4711, 0.7964], ["O", 0.9991, 0.117, 0.8235], ["O", 0.9257, 0.4087, 0.8731], ["O", 0.4766, 0.3125, 0.9228], ["O", 0.0527, 0.4905, 0.9162], ["B", 0.0927, 0.7903, 0.8626], ["Al", 0.7541, 0.2657, 0.8739], ["B", 0.6129, 0.1614, 0.6294], ["O", 0.3916, 0.1003, 0.8096], ["O", 0.2924, 0.1464, 0.6184], ["O", 0.0761, 0.1413, 0.7465], ["O", 0.944, 0.4969, 0.6187], ["O", 0.5207, 0.9881, 0.6835], ["O", 0.3178, 0.2323, 0.7464], ["O", 0.5557, 0.6498, 0.6486], ["Al", 0.5402, 0.4986, 0.8514], ["O", 0.6511, 0.138, 0.7458], ["B", 0.2578, 0.0805, 0.8058], ["O", 0.7142, 0.6086, 0.8488], ["B", 0.29, 0.4872, 0.8264], ["O", 0.2881, 0.2759, 0.6578], ["B", 0.1733, 0.3642, 0.9098], ["B", 0.9678, 0.7776, 0.6643], ["O", 0.6618, 0.1835, 0.8441], ["O", 0.854, 0.9446, 0.6981], ["B", 0.2155, 0.9503, 0.6828], ["O", 0.6202, 0.0063, 0.9219], ["O", 0.8561, 0.5073, 0.9311], ["O", 0.1833, 0.5444, 0.6471], ["O", 0.6913, 0.3512, 0.9635], ["Al", 0.9904, 0.7132, 0.7349], ["O", 0.1524, 0.3096, 0.966], ["O", 0.0236, 0.5121, 0.9629], ["O", 0.1528, 0.5071, 0.6959], ["O", 0.0727, 0.3652, 0.7773], ["O", 0.7437, 0.1641, 0.7005], ["B", 0.8851, 0.1349, 0.8209], ["O", 0.9669, 0.373, 0.6652]]}, "definitions": "The barrier for holes is the channel's valence edge less the insulator's, and that for electrons is the insulator's conduction edge less the channel's. By our own rule, the glass's valence edge passes over one filled level for every 20 anions, which in oxides usually puts it 0.2 to 0.7 eV under the highest, and with nitrogen can put it further. Its conduction edge passes over up to as many empty levels that are spread over fewer than ten atoms.", "run_times": ["r²SCAN and HSE06 on the channel's crystal (4 atoms): 11 s on 16 vCPUs (Intel Xeon).", "melt, quench and vibrations of the glass with PET-MAD, 6 runs (130 atoms): 1,109 to 1,446 s each on 4 vCPUs (Intel Xeon).", "r²SCAN relaxation of the glass in the DFT code, 6 runs (130 atoms): 233 to 2,054 s each on 16 vCPUs (AMD EPYC, Intel Xeon).", "levels of the glass in the DFT code, once with HSE06 and twice with dielectric-dependent PBE0, 6 runs (130 atoms): 219 to 491 s each on 16 vCPUs (AMD EPYC, Intel Xeon).", "melt and quench of the insulator on the channel with PET-MAD, 10 runs (312 atoms): 890 to 2,368 s each on 16 vCPUs (AMD EPYC, Intel Xeon).", "r²SCAN relaxation of the stack in the DFT code, 10 runs (402 atoms): 534 to 1,299 s each on 16 vCPUs (AMD EPYC, Intel Xeon)."]}